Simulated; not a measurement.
{"formula": "Mn2Rh3Pt4", "space_group": "C2/m", "property": "magnetic ground state among collinear orders", "method": {"name": "r²SCAN", "program": "dft", "known_error": "On metals of V to Ni other than oxides and halides in our tests, it told rightly whether a magnet has a net moment or is an antiferromagnet in 82 of 96, made strong magnets' net moments 14% too large on average, and gave moments to 13 of 22 that have no magnetic order. Its competing phases and elements may have used any of our builds. Put on one zero, their energies agreed within 0.13 meV per atom in nine of ten, but about one magnetic run in fifty ended in another state."}, "notes": ["The moments are spins alone, and a site's is that within a sphere whose radius is about 0.4 of its atom's shortest bond.", "A label such as Rh1 counts that element's sites, in the structure's order.", "The values with spin–orbit coupling rest on a further run, with no atom moved and the spins started along c. All the others leave it out.", "Plain r²SCAN's moments in the antiferromagnetic metals that we tested were about right where the measured ones are large, but 1 to 2 μB too high where those are about 2 μB or less. Plain r²SCAN also gives moments, small or large, to many metals that have no magnetic order."], "caution": "Some of these results are doubtful; see the notes after them.", "values": {"magnetic_order": "antiferromagnetic", "kind_of_order_is_decided_in_this_method": true, "net_moment_μB_per_formula_unit": 0.0, "site_moments_μB": {"Mn": [3.93, -3.93], "Rh1": [0.63, -0.63], "Rh2": [0.07, -0.07], "Pt1": [0.07, -0.07]}, "with_spin_orbit": {"sizes_of_spin_moments_μB": {"Mn": 3.91, "Rh": {"from": 0.07, "to": 0.57}}}, "without_it_on_the_same_k_points": {"sizes_of_spin_moments_μB": {"Mn": 3.92, "Rh": {"from": 0.07, "to": 0.63}}}, "list_of_orders": [{"order": "the ground state's order (spins opposed in none of the Mn–Mn pairs at 3.87 Å, none at 3.89 Å, all at 4.73 Å and all at 4.76 Å)", "energy_meV_per_magnetic_atom": -123}, {"order": "spins opposed in all of the Mn–Mn pairs at 3.87 Å, none at 3.89 Å, 1/3 at 4.73 Å and all at 4.76 Å", "energy_meV_per_magnetic_atom": -83}, {"order": "spins opposed in none of the Mn–Mn pairs at 3.87 Å, none at 3.89 Å, all at 4.73 Å and none at 4.76 Å", "energy_meV_per_magnetic_atom": -78}, {"order": "spins opposed in all of the Mn–Mn pairs at 3.87 Å, all at 3.89 Å, half at 4.73 Å and half at 4.76 Å", "energy_meV_per_magnetic_atom": -63}, {"order": "parallel spins on Mn with Rh1 opposed", "energy_meV_per_magnetic_atom": 0}]}, "structure": {"cell": {"a": 8.657, "b": 3.869, "c": 8.211, "beta": 108.43}, "sites": [["Mn", "4i", 0.3337, 0, 0.7771], ["Rh", "2a", 0, 0, 0], ["Rh", "4i", 0.3336, 0, 0.4495], ["Pt", "4i", 0.0003, 0, 0.6681], ["Pt", "4i", 0.3324, 0, 0.1107]], "relaxed_in": "r²SCAN", "starting_structure": "a calculated one from the Alexandria database"}, "ground_state": {"method": "r²SCAN", "program": "dft", "energy_above_hull_meV_per_atom": 54}, "notes_on_the_results": {"notes": ["By their coarse meshes of k-points, the list's energies can be several meV off.", "Spins are parallel out to 3.87 Å, and opposed in all of the Mn–Mn pairs at 4.74 Å and in none at 5.48 Å. The spins form alternating (010) layers, 1.9 Å apart.", "This is the lowest state found from 13 collinear starts. The list's distances and energies, per Mn, are from rougher runs with fewer k-points, on the structure relaxed from parallel spins. With the two compared states relaxed and with the full k-points, this state lies 132 meV per Mn below the state whose large Mn spins are parallel. The list leaves out further states, from −46 up."]}}